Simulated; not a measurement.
{"material": "amorphous SiO₂/largely crystalline HfO₂ with an oxide layer of 75% Ho and 25% Gd", "family": "dipole layers between amorphous silica and largely crystalline hafnia", "design": {"dopant": "Ho", "codopant": "Gd", "share": 25}, "added_cations_1e14_per_cm2": {"Gd": 1.81, "Ho": 5.44}, "method": "Learned potentials made this structure. NEP89 quenched the two films, and PET-MAD relaxed them, and then, with every mass set to 25 u, melted the middle of the stack at 5000 K, held it at 3200 K for 4.5 ps, cooled it to 1400 K in 9 ps and then to 100 K, and relaxed it. r²SCAN in VASP at 420 eV (PAW, Γ point, dipole correction) then relaxed it for up to 12 steps, towards 0.12 eV/Å. Atoms tagged 0 stayed where the potentials put them, and those tagged 2 moved as one body. A threshold shift is the vacuum step of a blank, which is the same stack with a layer of HfO₂, less this stack's. The learned potential is poor for open 4f shells, so it melted Y in place of Gd, and only the DFT relaxation tells the two apart. There Gd is trivalent, with its 4f electrons held in the core, so their levels are left out of the gap. The learned potential is poor for open 4f shells, so it melted Y in place of Ho, and only the DFT relaxation tells the two apart. There Ho is trivalent, with its 4f electrons held in the core, so their levels are left out of the gap. Our DFT code has no PAW file of Eu, Gd or Yb with 4f in the core, so VASP calculated these cells. The undoped ones are our DFT code's.", "check_against_measurements": "This method missed its check: for six elements, differences between mean shifts were 0.32 V off, where 0.25 was allowed and predicting no change gives 0.44. That supports a large change's direction, and not its size. The other quantities are unchecked. Measured with Gd alone, in other stacks: about −0.35 V from a cap of unknown dose, though +0.11 V without the gate's silicon overlayer (Caraveo-Frescas et al., Applied Physics Letters, 2012). No measured shift was compared for Ho.", "limits": "There is no silicon channel, gate metal or fixed charge, and the layer was put at the interface by hand. The potentials have no explicit long-range electrostatics. PET-MAD's energies favour large dipoles more than r²SCAN's do, so it probably exaggerates differences between layers. The slab's free faces can set its gap. The melt's height is fixed by an assumed volume for each oxide, which the added thickness mostly repeats.", "note": "This is one small glass. Its step scatters from glass to glass by 0.6 to 1.2 V, depending on the layer, so only the mean of many is a prediction. A state's shares are of its weight inside VASP's PAW spheres, and another division would give other shares.", "caution": "Some of these results are doubtful; see the notes after them.", "zero_of_the_shifts": "The blank only adds HfO₂ to HfO₂, which should shift nothing, yet its vacuum step lies 0.26 ± 0.05 V from that of the stack with no layer, for an unknown cause. So the zero of these shifts is unsure by about that much, and those from the blank were mostly more negative than the measured ones. This layer's mean shift is negative from the blank and positive from the stack with no layer, so the calculation doesn't show which way it moves a threshold.", "threshold_shift_of_all_cells_V": {"mean": -0.245, "standard_error": 0.076, "cells": 127, "mean_from_the_stack_with_no_layer": 0.015}, "r2SCAN": {"vacuum_step_hafnia_less_silica_eV": -2.025, "slab_gap_eV": 3.493, "highest_filled_state_shares": {"O": 0.84, "Si": 0.0, "Hf": 0.01, "Gd": 0.0, "Ho": 0.15}, "lowest_empty_state_shares": {"O": 0.15, "Si": 0.0, "Hf": 0.78, "Gd": 0.0, "Ho": 0.07}, "threshold_shift_V": 1.141, "largest_force_left_eV_per_angstrom": 0.431, "dopants": {"Gd": {"effective_coordination_number": 5.52, "oxygen_bond_angstrom": 2.308, "share_of_its_oxygens_on_Si": 0.08, "share_of_its_oxygens_on_Hf": 1.0}, "Ho": {"effective_coordination_number": 4.76, "oxygen_bond_angstrom": 2.217, "share_of_its_oxygens_on_Si": 0.54, "share_of_its_oxygens_on_Hf": 0.5}}, "Si_O_Si_bridges": 40, "oxygens_on_one_Si": 16, "O_O_bonds": 0}, "structure_from_the_learned_potentials": {"cell_angstrom": [10.5, 10.5, 29.0], "elements": "O Si O O O O Si O O O Si O O Si O O Si Si Si O O Si O O O Si Si O Si O O O Si O O Si Si O O Si O Si O Si O O O O Si Si O O Si O O Si O O Si O O O O O O O Si O O O Si O O O Hf O O O O O Hf O O Hf O O Hf O O O Hf O O O Hf O O O Hf O Hf O O O O O O O O O O O Hf O O Hf Hf Hf O O Hf O O Hf Hf Hf Hf Hf Hf Hf O O O Hf Hf Hf O O O O O O Hf O O O O Gd O O Ho O Ho Ho Ho Ho O Gd O O Ho O O O", "tags": "01001000101100110111010010110011010010011000100000010010000101110110111111221222111211221221211221211122211212222211212222212122211111112111121211111111111111111111", "positions_angstrom": [[7.891, 5.193, 6.357], [9.327, 1.91, 10.547], [6.822, 0.282, 8.086], [1.609, 0.13, 8.037], [1.826, 2.124, 10.226], [0.536, 1.276, 5.915], [8.693, 3.921, 7.021], [8.406, 7.182, 8.058], [3.968, 8.653, 11.928], [0.491, 7.145, 7.95], [8.824, 4.731, 10.114], [7.826, 1.787, 9.917], [2.058, 3.404, 5.407], [9.74, 7.282, 8.996], [9.698, 6.085, 10.138], [7.085, 8.948, 9.971], [4.563, 2.6, 8.295], [2.524, 8.373, 11.24], [9.991, 5.973, 16.567], [7.302, 4.942, 10.597], [5.439, 8.671, 7.79], [8.742, 10.053, 17.009], [3.94, 5.146, 5.268], [1.858, 6.798, 5.677], [2.632, 4.887, 9.733], [4.308, 0.776, 5.966], [5.995, 5.808, 11.101], [1.882, 9.87, 11.041], [6.03, 9.64, 8.94], [7.02, 7.79, 5.884], [6.174, 9.86, 12.24], [4.029, 0.863, 12.248], [7.302, 1.797, 8.352], [9.891, 8.622, 9.818], [4.41, 7.724, 5.522], [0.564, 7.515, 6.354], [7.108, 8.662, 11.582], [9.622, 7.086, 5.726], [4.414, 2.258, 5.218], [2.799, 3.471, 10.494], [2.392, 5.185, 15.034], [1.221, 1.483, 8.839], [6.127, 2.892, 8.393], [3.434, 6.524, 6.004], [5.229, 4.936, 12.175], [3.928, 3.719, 7.341], [5.436, 10.142, 5.609], [4.317, 1.161, 7.558], [8.194, 6.815, 6.477], [3.628, 3.622, 5.752], [8.135, 2.38, 7.068], [10.378, 4.41, 16.122], [0.884, 2.815, 6.336], [3.536, 6.479, 7.614], [10.17, 1.366, 9.258], [1.424, 10.497, 6.415], [8.848, 4.271, 8.581], [2.868, 0.084, 5.679], [5.616, 8.594, 6.173], [9.542, 3.494, 10.922], [0.703, 9.109, 6.096], [6.571, 7.171, 11.748], [2.864, 3.362, 12.078], [4.888, 10.24, 9.96], [10.112, 3.799, 6.247], [4.179, 2.798, 9.867], [3.494, 6.23, 9.229], [1.507, 2.741, 7.852], [5.016, 6.106, 9.802], [8.032, 8.887, 17.932], [4.695, 10.064, 11.593], [2.757, 7.51, 9.89], [6.832, 2.087, 13.274], [4.686, 5.102, 18.325], [10.053, 0.7, 22.253], [8.306, 10.084, 21.966], [6.775, 0.618, 20.172], [6.554, 9.762, 23.778], [8.304, 7.36, 21.774], [8.301, 2.111, 21.766], [3.318, 4.153, 19.354], [7.366, 3.29, 16.547], [0.901, 10.076, 13.794], [4.802, 8.615, 23.355], [0.314, 8.773, 19.497], [9.384, 3.428, 18.761], [1.302, 8.616, 23.358], [1.302, 4.838, 21.968], [5.413, 7.287, 17.414], [4.802, 10.085, 21.963], [8.302, 3.362, 23.352], [4.982, 9.111, 19.047], [8.303, 4.836, 21.966], [8.541, 5.945, 17.392], [4.873, 0.571, 19.458], [3.054, 2.069, 23.722], [3.057, 7.32, 23.731], [4.165, 3.509, 16.226], [6.553, 5.949, 22.257], [5.494, 1.024, 17.62], [6.817, 8.058, 16.123], [2.93, 7.794, 18.508], [4.8, 4.837, 21.967], [6.549, 7.321, 23.726], [6.552, 2.07, 23.72], [4.34, 2.551, 19.155], [10.347, 9.903, 16.985], [4.799, 7.362, 21.771], [10.045, 6.904, 15.264], [4.8, 2.111, 21.766], [10.049, 2.068, 23.725], [1.302, 10.086, 21.965], [3.052, 0.7, 22.251], [1.299, 7.364, 21.776], [3.036, 6.009, 20.198], [8.274, 1.943, 19.614], [8.304, 8.614, 23.357], [9.283, 2.778, 16.65], [3.051, 9.762, 23.778], [1.299, 2.113, 21.768], [4.801, 3.362, 23.352], [10.054, 9.761, 23.782], [10.05, 7.319, 23.734], [1.242, 7.062, 19.359], [10.052, 5.952, 22.26], [5.656, 2.979, 17.52], [1.301, 3.364, 23.354], [6.554, 0.698, 22.25], [3.051, 5.952, 22.259], [2.083, 3.524, 16.073], [2.015, 4.129, 18.028], [2.949, 0.47, 20.079], [6.92, 3.485, 19.28], [0.941, 0.502, 15.576], [4.799, 7.1, 19.359], [3.896, 8.972, 16.973], [6.552, 4.51, 23.78], [9.846, 6.117, 20.079], [6.682, 6.299, 20.01], [9.788, 0.62, 20.109], [3.184, 7.682, 15.657], [10.052, 4.509, 23.782], [8.239, 5.136, 19.182], [3.05, 4.51, 23.782], [5.424, 9.34, 15.788], [9.722, 1.008, 11.844], [9.575, 1.484, 15.133], [1.157, 0.288, 18.827], [0.781, 1.987, 17.099], [2.455, 10.353, 16.891], [5.231, 2.83, 12.259], [0.604, 6.499, 17.611], [8.743, 8.784, 19.985], [10.384, 9.184, 11.767], [1.884, 1.268, 12.505], [1.526, 7.084, 14.44], [8.089, 9.719, 15.557], [4.49, 5.816, 15.898], [1.507, 7.608, 12.268], [6.266, 6.597, 15.028], [8.11, 0.552, 13.676], [1.96, 2.029, 14.649], [8.473, 1.024, 17.73], [8.393, 8.958, 12.496]]}, "structure_after_r2SCAN": {"cell_angstrom": [10.5, 10.5, 29.0], "elements": "O Si O O O O Si O O O Si O O Si O O Si Si Si O O Si O O O Si Si O Si O O O Si O O Si Si O O Si O Si O Si O O O O Si Si O O Si O O Si O O Si O O O O O O O Si O O O Si O O O Hf O O O O O Hf O O Hf O O Hf O O O Hf O O O Hf O O O Hf O Hf O O O O O O O O O O O Hf O O Hf Hf Hf O O Hf O O Hf Hf Hf Hf Hf Hf Hf O O O Hf Hf Hf O O O O O O Hf O O O O Gd O O Ho O Ho Ho Ho Ho O Gd O O Ho O O O", "tags": "01001000101100110111010010110011010010011000100000010010000101110110111111221222111211221221211221211122211212222211212222212122211111112111121211111111111111111111", "positions_angstrom": [[7.891, 5.193, 6.357], [9.318, 1.942, 10.494], [6.822, 0.282, 8.086], [1.609, 0.13, 8.037], [1.775, 2.168, 10.222], [0.536, 1.276, 5.915], [8.693, 3.921, 7.021], [8.406, 7.182, 8.058], [3.874, 8.796, 11.91], [0.491, 7.145, 7.95], [8.819, 4.752, 10.111], [7.828, 1.783, 9.908], [2.058, 3.404, 5.407], [9.74, 7.282, 8.996], [9.699, 6.106, 10.148], [7.045, 8.901, 9.974], [4.563, 2.6, 8.295], [2.493, 8.489, 11.112], [9.892, 6.058, 16.195], [7.325, 4.99, 10.62], [5.439, 8.671, 7.79], [8.735, 10.127, 16.74], [3.94, 5.146, 5.268], [1.858, 6.798, 5.677], [2.593, 4.934, 9.745], [4.308, 0.776, 5.966], [5.965, 5.719, 11.135], [1.815, 9.969, 10.909], [6.03, 9.64, 8.94], [7.02, 7.79, 5.884], [6.151, 9.87, 12.235], [4.012, 0.97, 12.257], [7.302, 1.797, 8.352], [9.862, 8.661, 9.758], [4.41, 7.724, 5.522], [0.564, 7.515, 6.354], [7.022, 8.608, 11.582], [9.622, 7.086, 5.726], [4.414, 2.258, 5.218], [2.804, 3.502, 10.477], [2.258, 5.381, 14.728], [1.221, 1.483, 8.839], [6.127, 2.892, 8.393], [3.434, 6.524, 6.004], [5.2, 4.83, 12.222], [3.928, 3.719, 7.341], [5.436, 10.142, 5.609], [4.317, 1.161, 7.558], [8.194, 6.815, 6.477], [3.628, 3.622, 5.752], [8.135, 2.38, 7.068], [10.321, 4.492, 15.783], [0.884, 2.815, 6.336], [3.536, 6.479, 7.614], [10.162, 1.373, 9.222], [1.424, 10.497, 6.415], [8.848, 4.271, 8.581], [2.868, 0.084, 5.679], [5.616, 8.594, 6.173], [9.543, 3.508, 10.914], [0.703, 9.109, 6.096], [6.427, 7.144, 11.774], [2.758, 3.397, 12.066], [4.89, 10.27, 9.95], [10.112, 3.799, 6.247], [4.095, 2.795, 9.808], [3.496, 6.229, 9.221], [1.507, 2.741, 7.852], [4.992, 6.014, 9.834], [8.041, 8.96, 17.672], [4.688, 10.176, 11.583], [2.831, 7.583, 9.827], [6.643, 2.097, 13.401], [4.724, 5.14, 17.838], [9.998, 0.76, 21.848], [8.251, 10.144, 21.562], [6.696, 0.731, 19.801], [6.499, 9.822, 23.373], [8.249, 7.421, 21.37], [8.246, 2.171, 21.362], [3.36, 4.303, 18.917], [7.347, 3.38, 16.221], [0.956, 10.049, 13.683], [4.748, 8.675, 22.951], [0.381, 8.83, 19.143], [9.314, 3.519, 18.459], [1.247, 8.677, 22.954], [1.247, 4.898, 21.564], [5.415, 7.414, 17.082], [4.747, 10.145, 21.559], [8.247, 3.422, 22.948], [4.866, 9.253, 18.676], [8.248, 4.896, 21.562], [8.472, 6.002, 17.066], [4.828, 0.713, 19.071], [2.999, 2.13, 23.318], [3.002, 7.381, 23.326], [4.184, 3.58, 15.601], [6.498, 6.01, 21.853], [5.502, 1.139, 17.245], [6.851, 8.12, 15.812], [2.93, 7.797, 18.054], [4.745, 4.897, 21.563], [6.494, 7.382, 23.321], [6.497, 2.13, 23.316], [4.21, 2.622, 18.676], [10.34, 10.001, 16.714], [4.744, 7.422, 21.366], [9.899, 7.007, 14.915], [4.745, 2.171, 21.362], [9.994, 2.128, 23.321], [1.247, 10.146, 21.561], [2.997, 0.76, 21.847], [1.244, 7.424, 21.372], [3.025, 6.11, 19.804], [8.196, 2.015, 19.25], [8.249, 8.674, 22.952], [9.254, 2.844, 16.334], [2.996, 9.823, 23.374], [1.244, 2.173, 21.364], [4.746, 3.422, 22.948], [9.999, 9.821, 23.377], [9.995, 7.379, 23.33], [1.242, 7.117, 18.934], [9.997, 6.012, 21.856], [5.611, 3.092, 17.091], [1.246, 3.424, 22.95], [6.499, 0.759, 21.846], [2.996, 6.012, 21.855], [1.956, 3.723, 15.703], [2.051, 4.365, 17.604], [2.946, 0.586, 19.76], [6.843, 3.535, 18.897], [0.955, 0.612, 15.362], [4.766, 7.252, 18.98], [3.923, 9.105, 16.608], [6.497, 4.57, 23.376], [9.809, 6.224, 19.685], [6.594, 6.341, 19.641], [9.686, 0.64, 19.742], [3.199, 7.894, 15.232], [9.997, 4.569, 23.378], [8.17, 5.203, 18.849], [2.996, 4.57, 23.378], [5.478, 9.435, 15.487], [9.705, 1.024, 11.792], [9.578, 1.547, 14.864], [1.129, 0.393, 18.56], [0.753, 2.141, 16.826], [2.473, 10.484, 16.653], [4.813, 2.966, 13.185], [0.525, 6.628, 17.201], [8.844, 8.824, 19.64], [10.305, 9.245, 11.664], [1.847, 1.275, 12.335], [1.412, 7.33, 14.211], [8.099, 9.784, 15.298], [4.432, 5.998, 15.475], [1.433, 7.706, 12.09], [6.295, 6.684, 14.719], [8.021, 0.614, 13.492], [1.968, 2.12, 14.422], [8.443, 1.12, 17.396], [8.353, 8.93, 12.428]]}, "notes_on_the_results": {"known_limit": "Where our DFT code holds a lanthanide's 4f shell in the core, it uses pslibrary's PAW files with an added f projector. That projector was set by agreement with VASP, so a repeat in VASP isn't wholly independent. "}, "run_times": ["melt and quench of 2 cells with the learned potential PET-MAD, 64 runs (164 atoms): 2,476 to 5,236 s each on 4 vCPUs (AMD EPYC, Intel Xeon).", "r²SCAN relaxation in VASP, 128 runs (164 atoms): 1,748 to 6,874 s each on 16 vCPUs (AMD EPYC, Intel Xeon).", "HSE06 single point in VASP, 4 runs (164 atoms): 1,313 to 2,103 s each on 16 vCPUs (AMD EPYC, Intel Xeon)."]}